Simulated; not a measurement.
{"formula": "In5Bi2", "space_group": "C2/m", "property": "electric field gradients and quadrupole couplings", "method": {"name": "r²SCAN+rVV10", "program": "dft", "known_error": "In our tests on 74 crystals, 83 quadrupole couplings of various elements lay typically 10% from the measured ones, and within 25% four times in five, though small ones can be far off."}, "notes": ["The gradients are for atoms at rest. Vzz is the tensor's principal value of largest size. A coupling is the size of eQVzz/h, for the isotope's tabulated quadrupole moment Q (Stone, IAEA, INDC(NDS)-0833, 2021, and for Bi arXiv:2503.19488). A site's number counts its element's sites in the structure's order. The gradients are calculated with harder PAW data than usual, which can change the gradients at elements other than Bi by about a tenth.", "Spin–orbit coupling is left out, which can move the gradients at and beside In and Bi. In our tests it moved some heavy elements' by next to nothing, and Bi's in Bi₂Se₃ by over half."], "caution": "Some of these results are doubtful; see the notes after them.", "values": {"sites": {"In1": {"Vzz_1e21_V_per_m2": -1.31, "asymmetry": 0.13, "isotope": "115In", "quadrupole_coupling_size_MHz": 24.5, "highest_NQR_line_MHz": 4.08}, "In2": {"Vzz_1e21_V_per_m2": 3.87, "asymmetry": 0.99, "isotope": "115In", "quadrupole_coupling_size_MHz": 72.3, "highest_NQR_line_MHz": 11.0}, "In3": {"Vzz_1e21_V_per_m2": -7.12, "asymmetry": 0.05, "isotope": "115In", "quadrupole_coupling_size_MHz": 133, "highest_NQR_line_MHz": 22.1}, "In4": {"Vzz_1e21_V_per_m2": -5.97, "asymmetry": 0.68, "isotope": "115In", "quadrupole_coupling_size_MHz": 111, "highest_NQR_line_MHz": 17.8}, "Bi1": {"Vzz_1e21_V_per_m2": -13.7, "asymmetry": 0.87, "Vzz_axis": "along b (towards a neighbouring In)", "isotope": "209Bi", "quadrupole_coupling_size_MHz": 140, "highest_NQR_line_MHz": 21.8}, "Bi2": {"Vzz_1e21_V_per_m2": -15.0, "asymmetry": 0.62, "Vzz_axis": "along b (towards a neighbouring In)", "isotope": "209Bi", "quadrupole_coupling_size_MHz": 153, "highest_NQR_line_MHz": 24.7}}}, "structure": {"cell": {"a": 16.36, "b": 6.802, "c": 7.671, "beta": 112.56}, "sites": [["In", "4g", 0, 0.2568, 0], ["In", "4i", 0.13, 0, 0.8661], ["In", "4i", 0.4364, 0, 0.6101], ["In", "8j", 0.2146, 0.2744, 0.2776], ["Bi", "4i", 0.0874, 0, 0.423], ["Bi", "4i", 0.3379, 0, 0.1626]], "relaxed_in": "r²SCAN+rVV10", "starting_structure": "a calculated one, made by putting other elements into a structure from the Materials Project or the Crystallography Open Database and relaxing it with the learned potential PET-OMat"}, "ground_state": {"method": "r²SCAN+rVV10", "program": "dft", "energy_above_hull_meV_per_atom": 63, "magnetic_order": "none"}, "notes_on_the_results": {"notes": ["At Bi2, a coarser mesh of k-points changes the gradient by 6%.", "By Löwdin's projections, Bi1's p orbital along the axis of Vzz holds 1.04 electrons, and the two across it 0.99 each on average; Bi2's p orbital along the axis of Vzz holds 1.06 electrons, and the two across it 1.00 each on average. These counts move charge from anions to cations, so they compare only between sites with like neighbours, and to about 0.03 electron. In our tests an imbalance of under 0.2 electron followed the gradient poorly.", "At In1, In2, In3 and In4, a coarser mesh of k-points may change the gradient by up to a quarter, or by 0.04 × 10²¹ V/m² where it is small.", "Where the asymmetry is near 1, Vzz's sign and axis say little.", "The remaining notes are on the crystal's structure and ground state.", "The crystal's relaxation moved far from the starting structure.", "Started from a learned potential's guess instead, DFT relaxes the crystal into another form, with space group C2/m and 28.24 Å³ per atom, which is 24 meV per atom lower, and which the energy above the hull doesn't count."]}, "run_times": {"this_property": ["r²SCAN+rVV10 single point with electric field gradients, 2 runs (14 atoms, 800 eV cutoff): 61 s (240 k-points) and 98 s (480 k-points) on 16 vCPUs (AMD EPYC).", "r²SCAN+rVV10 single point (14 atoms, 240 k-points): 36 s on 16 vCPUs (AMD EPYC).", "Together these used 52 vCPU-minutes."]}}